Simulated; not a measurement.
{"material": "amorphous SiO₂/largely crystalline HfO₂ with an oxide layer of 75% Tb and 25% P", "family": "dipole layers between amorphous silica and largely crystalline hafnia", "design": {"dopant": "Tb", "codopant": "P", "share": 25}, "added_cations_1e14_per_cm2": {"P": 1.81, "Tb": 5.44}, "method": "Learned potentials made this structure. NEP89 quenched the two films, and PET-MAD relaxed them, and then, with every mass set to 25 u, melted the middle of the stack at 5000 K, held it at 3200 K for 4.5 ps, cooled it to 1400 K in 9 ps and then to 100 K, and relaxed it. r²SCAN in our DFT code at 500 eV (PAW, Γ point, dipole correction) then relaxed it for up to 12 steps, towards 0.12 eV/Å. Atoms tagged 0 stayed where the potentials put them, and those tagged 2 moved as one body. The undoped stacks' and crystalline oxides' values were calculated beforehand in our DFT code, with the same PAW files. A threshold shift is the vacuum step of a blank, which is the same stack with a layer of HfO₂, less this stack's. The learned potential is poor for open 4f shells, so it melted Y in place of Tb, and only the DFT relaxation tells the two apart. There Tb is trivalent, with its 4f electrons held in the core, so their levels are left out of the gap. In trials with P alone, no chain of bonds joined the silica to the hafnia in 3 of 16 cells. The shift of such a cell is that of two separate faces with the oxide between them, and not of a bonded gate stack.", "check_against_measurements": "This method missed its check: for six elements, differences between mean shifts were 0.32 V off, where 0.25 was allowed and predicting no change gives 0.44. That supports a large change's direction, and not its size. The other quantities are unchecked. No measured shift was compared for P. No measured shift was compared for Tb.", "limits": "There is no silicon channel, gate metal or fixed charge, and the layer was put at the interface by hand. The potentials have no explicit long-range electrostatics. PET-MAD's energies favour large dipoles more than r²SCAN's do, so it probably exaggerates differences between layers. The slab's free faces can set its gap. The melt's height is fixed by an assumed volume for each oxide, which the added thickness mostly repeats.", "note": "This is one small glass. Its step scatters from glass to glass by 0.6 to 1.2 V, depending on the layer, so only the mean of many is a prediction. A state's shares are as our DFT code divides it among the atoms, and another division would give other shares.", "caution": "Some of these results are doubtful; see the notes after them.", "zero_of_the_shifts": "The blank only adds HfO₂ to HfO₂, which should shift nothing, yet its vacuum step lies 0.26 ± 0.05 V from that of the stack with no layer, for an unknown cause. So the zero of these shifts is unsure by about that much, and those from the blank were mostly more negative than the measured ones.", "threshold_shift_of_all_cells_V": {"mean": -0.314, "standard_error": 0.079, "cells": 126, "mean_from_the_stack_with_no_layer": -0.048}, "r2SCAN": {"vacuum_step_hafnia_less_silica_eV": -0.628, "slab_gap_eV": 3.943, "highest_filled_state_shares": {"Si": 0.0, "O": 0.96, "Hf": 0.04, "Tb": 0.0, "P": 0.0}, "lowest_empty_state_shares": {"Si": 0.01, "O": 0.55, "Hf": 0.37, "Tb": 0.06, "P": 0.0}, "threshold_shift_V": -0.852, "largest_force_left_eV_per_angstrom": 0.465, "dopants": {"P": {"effective_coordination_number": 3.96, "oxygen_bond_angstrom": 1.539, "share_of_its_oxygens_on_Si": 0.25, "share_of_its_oxygens_on_Hf": 0.12}, "Tb": {"effective_coordination_number": 5.45, "oxygen_bond_angstrom": 2.285, "share_of_its_oxygens_on_Si": 0.24, "share_of_its_oxygens_on_Hf": 0.69}}, "Si_O_Si_bridges": 42, "oxygens_on_one_Si": 13, "O_O_bonds": 0}, "structure_from_the_learned_potentials": {"cell_angstrom": [10.5, 10.5, 30.0], "elements": "Si O Si O O O O O O Si O O Si O O O Si O O O Si O O O Si O O O O O Si O Si Si Si Si Si Si O O O O O Si Si O O O Si O O Si O Si Si O O Si O Si O O O O Si O O O O O Si O O Hf O O O O O O O O Hf Hf O Hf O O Hf O O O O O O O O O Hf Hf Hf Hf Hf Hf Hf O Hf O O O O O Hf Hf Hf Hf O O O Hf O O O Hf O O O Hf O O O O O Hf Hf O O O O Hf O Hf O O O Tb Tb O O O O O P O O O O O O Tb O O Tb P Tb Tb", "tags": "0010100110000100011111110000010100001110001101101101011001100100011011102112212211121121212121122212121112211112112122112222112222121221121212211111111111111111111111", "positions_angstrom": [[4.132, 8.754, 6.156], [2.688, 8.373, 5.454], [0.991, 6.954, 17.873], [7.721, 10.191, 6.517], [3.222, 8.029, 16.172], [3.812, 10.216, 6.764], [1.936, 1.716, 6.275], [4.455, 2.641, 10.518], [3.859, 8.783, 12.489], [5.612, 3.394, 6.868], [0.353, 2.418, 8.364], [10.269, 0.332, 6.871], [8.254, 7.881, 8.692], [9.276, 3.114, 10.501], [8.756, 3.938, 8.127], [3.432, 5.638, 8.574], [9.342, 2.672, 8.958], [1.541, 9.81, 11.49], [1.626, 7.248, 12.839], [6.944, 2.252, 10.959], [4.867, 7.608, 12.931], [6.379, 4.828, 10.502], [8.258, 2.391, 13.126], [1.442, 6.294, 10.179], [0.407, 1.832, 6.826], [3.043, 1.366, 8.544], [9.001, 9.326, 8.674], [4.945, 4.82, 6.445], [0.233, 7.231, 5.776], [10.33, 5.674, 11.88], [9.237, 6.753, 6.214], [5.768, 7.137, 11.683], [8.638, 3.799, 6.5], [2.546, 6.866, 9.199], [3.883, 5.871, 7.02], [1.753, 7.31, 6.302], [1.388, 6.068, 11.785], [3.637, 4.829, 13.251], [3.869, 0.105, 10.663], [9.83, 2.774, 5.999], [2.514, 5.866, 6.124], [5.71, 3.415, 8.472], [9.711, 4.541, 14.019], [0.905, 0.803, 11.73], [7.04, 8.724, 6.298], [4.892, 3.944, 12.86], [9.543, 7.096, 14.176], [8.46, 1.379, 8.48], [5.902, 3.323, 10.092], [9.777, 0.922, 11.507], [4.424, 7.41, 7.044], [9.361, 5.857, 13.142], [5.634, 8.903, 5.494], [6.994, 6.21, 11.145], [8.578, 2.122, 11.584], [9.16, 6.843, 7.837], [8.917, 5.226, 5.787], [3.309, 1.534, 10.125], [7.844, 7.146, 10.091], [3.354, 1.25, 6.976], [6.888, 8.104, 7.82], [2.531, 4.933, 12.061], [7.098, 3.296, 6.203], [4.581, 2.198, 6.464], [8.854, 0.055, 7.63], [3.237, 8.088, 10.055], [2.869, 4.275, 14.559], [1.863, 7.658, 7.921], [7.865, 5.848, 12.47], [4.169, 6.356, 13.657], [3.078, 9.269, 11.155], [8.114, 7.74, 5.552], [9.129, 1.442, 24.491], [8.814, 3.206, 15.04], [2.436, 3.08, 18.188], [6.32, 1.439, 24.542], [9.13, 4.944, 24.489], [7.044, 2.548, 17.47], [1.39, 3.19, 22.73], [3.885, 8.44, 24.492], [10.471, 7.735, 16.72], [7.935, 4.103, 19.463], [3.484, 6.722, 20.368], [10.424, 10.188, 24.118], [9.513, 0.179, 18.026], [0.395, 1.511, 17.291], [3.88, 1.446, 24.487], [5.055, 2.975, 19.783], [7.757, 1.441, 23.018], [10.302, 2.591, 18.97], [3.921, 6.689, 22.533], [2.587, 8.36, 20.923], [9.136, 8.442, 24.492], [6.707, 3.314, 14.954], [0.157, 10.32, 20.299], [3.877, 4.944, 24.493], [6.319, 4.94, 24.543], [3.915, 3.197, 22.532], [4.466, 6.888, 17.229], [5.174, 6.69, 24.118], [6.269, 4.257, 16.613], [2.508, 4.942, 23.017], [3.164, 3.091, 20.009], [9.461, 4.301, 18.223], [6.161, 8.975, 19.162], [6.64, 3.191, 22.729], [10.427, 6.691, 24.114], [0.168, 3.526, 16.605], [8.026, 1.531, 20.9], [7.774, 8.68, 20.481], [6.57, 0.398, 18.811], [9.166, 3.189, 22.535], [6.878, 2.352, 19.513], [2.256, 4.11, 16.398], [7.757, 4.941, 23.018], [2.133, 9.974, 19.753], [9.169, 10.189, 22.534], [1.07, 4.941, 24.54], [3.599, 1.358, 13.815], [9.425, 9.091, 19.286], [1.07, 1.44, 24.546], [6.326, 8.442, 24.544], [6.643, 10.19, 22.726], [5.169, 3.191, 24.116], [5.471, 8.675, 17.26], [2.265, 1.429, 20.74], [6.645, 6.692, 22.732], [5.177, 10.189, 24.116], [1.393, 10.191, 22.73], [3.92, 10.187, 22.535], [0.78, 8.29, 18.957], [9.17, 6.692, 22.532], [2.148, 10.056, 14.884], [2.512, 8.442, 23.018], [2.506, 1.441, 23.019], [4.056, 9.76, 19.095], [2.634, 6.734, 18.532], [1.396, 6.692, 22.724], [9.368, 1.446, 15.828], [10.42, 3.189, 24.118], [1.873, 0.212, 17.861], [7.761, 8.441, 23.019], [1.076, 8.439, 24.541], [2.717, 4.898, 20.79], [10.495, 5.873, 18.646], [1.352, 7.749, 14.884], [3.788, 10.02, 16.781], [8.361, 4.762, 16.527], [6.625, 10.44, 13.049], [1.866, 1.804, 10.863], [5.755, 8.317, 14.142], [6.309, 6.276, 16.481], [6.469, 9.698, 14.345], [5.703, 0.146, 15.339], [7.765, 9.317, 15.1], [5.141, 7.034, 19.318], [1.1, 1.233, 13.328], [1.93, 1.883, 15.644], [1.588, 5.969, 16.503], [10.186, 1.769, 20.952], [4.293, 4.735, 16.937], [7.923, 8.625, 17.897], [8.344, 7.299, 16.084], [2.244, 1.01, 14.385], [7.672, 0.313, 16.871], [5.742, 2.086, 13.265]]}, "structure_after_r2SCAN": {"cell_angstrom": [10.5, 10.5, 30.0], "elements": "Si O Si O O O O O O Si O O Si O O O Si O O O Si O O O Si O O O O O Si O Si Si Si Si Si Si O O O O O Si Si O O O Si O O Si O Si Si O O Si O Si O O O O Si O O O O O Si O O Hf O O O O O O O O Hf Hf O Hf O O Hf O O O O O O O O O Hf Hf Hf Hf Hf Hf Hf O Hf O O O O O Hf Hf Hf Hf O O O Hf O O O Hf O O O Hf O O O O O Hf Hf O O O O Hf O Hf O O O Tb Tb O O O O O P O O O O O O Tb O O Tb P Tb Tb", "tags": "0010100110000100011111110000010100001110001101101101011001100100011011102112212211121121212121122212121112211112112122112222112222121221121212211111111111111111111111", "positions_angstrom": [[4.132, 8.754, 6.156], [2.688, 8.373, 5.454], [0.884, 6.343, 17.727], [7.721, 10.191, 6.517], [3.001, 7.677, 16.031], [3.812, 10.216, 6.764], [1.936, 1.716, 6.275], [4.419, 2.591, 10.491], [3.762, 8.621, 12.45], [5.612, 3.394, 6.868], [0.353, 2.418, 8.364], [10.269, 0.332, 6.871], [8.254, 7.881, 8.692], [9.226, 3.048, 10.516], [8.756, 3.938, 8.127], [3.432, 5.638, 8.574], [9.342, 2.672, 8.958], [1.495, 9.692, 11.354], [1.543, 7.037, 12.847], [6.898, 2.122, 10.87], [4.756, 7.398, 12.811], [6.389, 4.724, 10.486], [8.149, 2.148, 13.065], [1.409, 6.334, 10.17], [0.407, 1.832, 6.826], [3.043, 1.366, 8.544], [9.001, 9.326, 8.674], [4.945, 4.82, 6.445], [0.233, 7.231, 5.776], [10.313, 5.414, 11.825], [9.237, 6.753, 6.214], [5.638, 6.986, 11.53], [8.638, 3.799, 6.5], [2.546, 6.866, 9.199], [3.883, 5.871, 7.02], [1.753, 7.31, 6.302], [1.346, 5.908, 11.733], [3.548, 4.611, 13.152], [3.851, 0.068, 10.687], [9.83, 2.774, 5.999], [2.514, 5.866, 6.124], [5.71, 3.415, 8.472], [9.46, 4.314, 13.944], [0.831, 0.672, 11.608], [7.04, 8.724, 6.298], [4.814, 3.704, 12.861], [9.502, 6.859, 14.087], [8.46, 1.379, 8.48], [5.877, 3.24, 10.078], [9.71, 0.789, 11.365], [4.424, 7.41, 7.044], [9.296, 5.635, 13.044], [5.634, 8.903, 5.494], [6.946, 6.141, 11.069], [8.507, 1.978, 11.519], [9.16, 6.843, 7.837], [8.917, 5.226, 5.787], [3.278, 1.488, 10.126], [7.816, 7.114, 10.066], [3.354, 1.25, 6.976], [6.888, 8.104, 7.82], [2.524, 4.792, 11.893], [7.098, 3.296, 6.203], [4.581, 2.198, 6.464], [8.854, 0.055, 7.63], [3.296, 8.072, 9.99], [2.656, 4.068, 14.381], [1.863, 7.658, 7.921], [7.806, 5.803, 12.398], [4.096, 6.135, 13.541], [3.062, 9.209, 11.113], [8.114, 7.74, 5.552], [9.07, 0.764, 24.155], [8.74, 2.934, 15.06], [2.186, 2.593, 17.949], [6.261, 0.762, 24.205], [9.071, 4.266, 24.153], [7.43, 2.242, 17.408], [1.331, 2.513, 22.394], [3.826, 7.762, 24.156], [9.96, 7.145, 16.905], [7.809, 3.666, 19.564], [3.478, 6.072, 20.062], [10.365, 9.511, 23.782], [9.589, -0.354, 17.612], [0.385, 1.144, 17.105], [3.821, 0.769, 24.151], [4.962, 2.551, 19.187], [7.699, 0.763, 22.682], [10.123, 2.057, 18.793], [3.862, 6.012, 22.196], [2.585, 7.701, 20.589], [9.077, 7.764, 24.156], [6.586, 2.85, 15.014], [0.089, 9.571, 19.897], [3.818, 4.266, 24.157], [6.26, 4.262, 24.206], [3.856, 2.52, 22.196], [4.282, 6.456, 16.955], [5.115, 6.013, 23.782], [6.135, 3.837, 16.622], [2.45, 4.264, 22.68], [3.085, 2.482, 19.686], [9.259, 3.83, 18.207], [6.138, 8.532, 18.774], [6.581, 2.513, 22.393], [10.368, 6.013, 23.778], [-0.032, 3.211, 16.472], [7.923, 0.852, 20.585], [7.795, 8.079, 19.913], [6.398, 0.015, 18.42], [9.107, 2.512, 22.199], [6.828, 1.869, 19.322], [2.091, 3.787, 16.224], [7.698, 4.263, 22.682], [2.105, 9.365, 19.451], [9.11, 9.512, 22.198], [1.012, 4.264, 24.203], [3.514, 1.059, 13.706], [9.466, 8.41, 18.641], [1.011, 0.762, 24.209], [6.268, 7.764, 24.208], [6.585, 9.512, 22.39], [5.111, 2.513, 23.78], [5.362, 8.17, 16.89], [2.202, 0.807, 20.434], [6.586, 6.014, 22.395], [5.118, 9.511, 23.78], [1.334, 9.514, 22.394], [3.861, 9.51, 22.199], [1.016, 7.8, 18.508], [9.111, 6.014, 22.196], [1.978, 9.817, 14.744], [2.454, 7.764, 22.682], [2.447, 0.764, 22.683], [4.018, 9.244, 18.774], [2.573, 5.936, 18.261], [1.337, 6.015, 22.388], [9.397, 1.124, 15.559], [10.361, 2.512, 23.782], [1.872, -0.163, 17.634], [7.703, 7.763, 22.683], [1.018, 7.762, 24.205], [2.687, 4.245, 20.5], [10.495, 5.283, 18.634], [1.086, 7.559, 14.839], [3.757, 9.642, 16.533], [8.178, 4.516, 16.549], [6.51, 10.144, 12.741], [1.808, 1.713, 10.815], [5.74, 8.041, 13.977], [6.043, 5.756, 16.12], [6.457, 9.435, 14.06], [5.717, -0.116, 15.075], [7.786, 9.072, 14.731], [5.064, 6.565, 18.963], [1.006, 1.048, 13.208], [1.845, 1.659, 15.478], [1.314, 5.662, 16.234], [10.123, 0.974, 20.677], [4.116, 4.232, 16.731], [7.735, 8.37, 17.421], [7.984, 6.895, 15.79], [2.141, 0.759, 14.244], [7.7, -0.006, 16.574], [5.681, 1.808, 13.21]]}, "notes_on_the_results": {"known_limit": "Where our DFT code holds a lanthanide's 4f shell in the core, it uses pslibrary's PAW files with an added f projector. That projector was set by agreement with VASP, so a repeat in VASP isn't wholly independent. "}, "run_times": ["melt and quench of 2 cells with the learned potential PET-MAD, 64 runs (166 atoms): 2,420 to 5,360 s each on 4 vCPUs (AMD EPYC, Intel Xeon).", "r²SCAN relaxation in our DFT code, 128 runs (166 atoms): 146 to 1,028 s each on 16 vCPUs (AMD EPYC, Intel Xeon).", "HSE06 single point in our DFT code, 4 runs (166 atoms): 544 to 955 s each on 16 vCPUs (AMD EPYC, Intel Xeon)."]}